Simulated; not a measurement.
{"formula": "CsNpF4", "space_group": "Pnma", "property": "magnetic ground state among collinear orders", "method": {"name": "r²SCAN+U (U = 1 eV on Np)", "program": "dft", "known_error": "Our tests don't give its error for the magnetic order of a compound of Np or Pu, and it can choose the wrong order, or give one to a crystal that really has none."}, "notes": ["The moments are spins alone, and a site's is that within a sphere whose radius is about 0.4 of its atom's shortest bond.", "The values with spin–orbit coupling rest on a further run, with no atom moved and the spins started along c. All the others leave it out. A small change in an actinide's spin doesn't show that the coupling matters little.", "The moments on neptunium are the spins alone, without the orbital moment, which opposes the spin and is usually as large or larger. The real moments on neptunium, and their order, may be quite different, or they may vanish.", "With spin–orbit coupling a gap in r²SCAN+U is usually too narrow, so it needn't be nearer the real one than the gap without."], "caution": "Some of these results are doubtful; see the notes after them.", "structure": {"cell": {"a": 6.617, "b": 3.852, "c": 16.781}, "sites": [["Cs", "4c", 0.2275, 0.25, 0.1965], ["Np", "4c", 0.2527, 0.25, 0.9458], ["F", "4c", 0.1085, 0.25, 0.8208], ["F", "4c", 0.1138, 0.25, 0.3781], ["F", "4c", 0.1292, 0.25, 0.5393], ["F", "4c", 0.4882, 0.25, 0.4488]], "relaxed_in": "r²SCAN+U (U = 1 eV on Np)", "starting_structure": "a calculated one from the Alexandria database"}, "values": {"magnetic_order": "antiferromagnetic", "kind_of_order_is_decided_in_this_method": true, "net_moment_μB_per_formula_unit": 0.0, "site_moments_μB": {"Np": [3.43, -3.43]}, "with_spin_orbit": {"sizes_of_spin_moments_μB": {"Np": 3.31}}, "without_it_on_the_same_k_points": {"sizes_of_spin_moments_μB": {"Np": 3.43}}, "list_of_orders": [{"order": "the ground state's order (spins opposed in all of the Np–Np pairs at 3.85 Å, half at 4.21 Å, none at 6.62 Å and none at 7.36 Å)", "energy_meV_per_magnetic_atom": -1.6}, {"order": "spins opposed in all of the Np–Np pairs at 3.85 Å, half at 4.21 Å, none at 6.62 Å and all at 7.36 Å", "energy_meV_per_magnetic_atom": -1.6}, {"order": "spins opposed in all of the Np–Np pairs at 3.85 Å, half at 4.21 Å, all at 6.62 Å and half at 7.36 Å", "energy_meV_per_magnetic_atom": -1.6}, {"order": "spins opposed in none of the Np–Np pairs at 3.85 Å, all at 4.21 Å, all at 6.62 Å and half at 7.36 Å", "energy_meV_per_magnetic_atom": -0.7}, {"order": "parallel spins", "energy_meV_per_magnetic_atom": 0}]}, "ground_state": {"method": "r²SCAN+U", "program": "dft", "energy_above_hull_meV_per_atom": 0}, "notes_on_the_results": {"notes": ["By their coarse meshes of k-points, the list's energies can be several meV off.", "Spins are opposed in all of the Np–Np pairs at 3.85 Å and in half at 4.21 Å. The spins form (010) layers 1.9 Å apart, two up and two down.", "This is the lowest state found from ten collinear starts. The list's distances and energies, per Np, are from rougher runs with fewer k-points, on the structure relaxed from parallel spins. With the full k-points, and relaxed only where that promised a gain, this state lies 1.6 meV per Np below parallel spins. Relaxing this order promised next to no gain, so its structure is the one to which the parallel start relaxed. The list leaves out further states, from −0.2 up.", "The electrons with a U may settle in several states, and this is the lowest that a search found in this cell. A run that starts from free atoms' orbitals, with high parallel spins, ends instead in another insulating state. That lies 39 meV per atom above the lowest state that a search of the orbitals finds, with both on a starting guess that a learned potential had relaxed and DFT hadn't.", "The ground state's band edges weren't searched for again with spin–orbit coupling, so its gap with that may be too wide."]}}